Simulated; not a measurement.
{"formula": "AlCl3", "space_group": "C2/m", "property": "relaxed structure and ground state", "method": {"name": "B3LYP", "program": "dft", "in_general": "The crystal is relaxed with density functional theory in a plane-wave PAW code, using B3LYP, a hybrid functional that was fitted to molecules, with a fifth of exact exchange, with spin. DFT starts from a learned potential's guess (PET-MAD or PET-OMat) where that lies near the starting structure, and from the starting structure too where the guess goes far. A few collinear magnetic orders are tried wherever a moment survives, and the relaxation keeps the starting symmetry unless such an order lowers it. All this is at 0 K, for perfectly ordered crystals, without zero-point energy, spin–orbit coupling, a Hubbard U or long-range dispersion forces. Here r²SCAN relaxes each crystal first and searches its magnetic orders. B3LYP then relaxes it again on a coarser k-mesh, and its energy is corrected to the usual mesh by the change that r²SCAN shows between the two. In HSE06, where we tested it, that leaves an error of about 2 meV per atom in an insulator, and up to 20 in a metal. Where both functionals give a crystal no moments and a gap of over 0.15 eV, and r²SCAN shows that the coarser mesh displaces its structure, that is corrected in the same way."}, "caution": "Some of these results are doubtful; see the notes after them.", "values": {"volume_Å3_per_atom": 39.08, "density_g_per_cm3": 1.42, "formation_energy_eV_per_atom": -1.714, "band_gap_eV": 7.17, "least_direct_gap_eV": 7.26, "magnetic_order": "none"}, "structure": {"cell": {"a": 6.063, "b": 10.5, "c": 9.986, "beta": 100.38}, "sites": [["Al", "4g", 0, 0.1667, 0], ["Cl", "4i", 0.1748, 0, 0.1357], ["Cl", "8j", 0.277, 0.1827, 0.8643]], "relaxed_in": "B3LYP", "starting_structure": "a measured one from the Crystallography Open Database", "before_relaxation": {"space_group": "C2/m", "cell": {"a": 5.914, "b": 10.234, "c": 6.148, "beta": 108.25}, "sites": [["Al", "4g", 0, 0.1662, 0], ["Cl", "4i", 0.2147, 0, 0.2263], ["Cl", "8j", 0.2482, 0.1787, 0.7752]]}}, "measured": ["The calculation began from the structure of COD 1535669 (Zhurnal Neorganicheskoi Khimii 37, 266, 1992)."], "notes_on_the_results": {"notes": ["Relaxed AlCl₃: space group C2/m, 8 atoms in the primitive cell, 39.08 Å³ per atom, 1.42 g/cm³", "Neighbours: Al has 6 Cl at 2.35 Å [AlCl₆ octahedron, angles 84 to 95°]. Cl1 has 2 Al at 2.35 Å (96° apart). Cl2 has 2 Al at 2.35 Å (96° apart). The shortest Al–Al distance is 3.50 Å.", "The strongest bonds, judged by their lengths, form layers, and the shortest contact between those is Cl–Cl at 7.36 Å.", "Formation energy: −1.714 eV per atom, from fcc Al (space group Fm-3m) and Cl₂ molecules.", "Magnetism: no moments.", "r²SCAN had relaxed the crystal to 23.37 Å³ per atom.", "Band gap (B3LYP): 7.17 eV, indirect, from the zone-boundary point k = (0, 1, 0) to Γ. The least direct gap is 7.26 eV, at Γ. On this structure r²SCAN's gap is 6.23 eV, and its least direct gap is 6.24 eV. Here k is in the reciprocal axes of the conventional cell."], "on_the_method": {"caveats": ["Its layers, chains or molecules are all but unbound in this functional, so its volume probably depends on where the relaxation stopped."]}}, "run_times": {"this_calculation": ["r²SCAN single point, 3 runs (8 atoms): from 3 s (12 k-points) to 6 s (135 k-points) on 4 vCPUs (AMD EPYC), summing to 14 s.", "r²SCAN relaxation (8 atoms, 60 k-points, 8 steps): 8 s on 4 vCPUs (AMD EPYC).", "r²SCAN relaxation (8 atoms, 192 k-points, 2 steps): 7 s on 16 vCPUs (AMD EPYC).", "B3LYP relaxation, 2 runs (8 atoms): 11 s (12 k-points, 2 steps) and 2.2 min (3×3×3 k-mesh, 21 steps) on 16 vCPUs (Intel Xeon).", "r²SCAN single point with band energies, 2 runs (8 atoms, 45 k-points): 6 s (bands at 34 k-points) and 7 s (bands at 66 k-points) on 4 vCPUs (AMD EPYC).", "B3LYP single point with band energies (8 atoms, 18 k-points, bands at 4 k-points): 10 s on 16 vCPUs (Intel Xeon).", "Together these used 45 vCPU-minutes."]}}